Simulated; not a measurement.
{"formula": "CaCuSbTe3", "space_group": "P2_1/m", "property": "band gap under pressure", "method": {"name": "r²SCAN+rVV10, from cells of slightly less and more volume with the shape and atoms relaxed, at 0 K", "program": "dft", "known_error": "In our tests of r²SCAN on nine mostly stiff crystals without moments, the gap's dE/d ln V was on average 1.0 eV from the measured one and its dE/dP 7 meV per GPa, though a soft crystal's error per GPa can be many times that."}, "notes": ["The slopes leave out spin–orbit coupling, which can change them.", "The remaining notes are on the crystal's structure and ground state.", "r²SCAN+rVV10 puts Cu's and Ag's filled d levels too high, so such a compound's gap is typically 0.6 to 1.1 eV too narrow, and can close.", "With spin–orbit coupling a gap in r²SCAN+rVV10 is usually too narrow, so it needn't be nearer the real one than the gap without."], "structure": {"cell": {"a": 8.923, "b": 4.24, "c": 9.365, "beta": 101.36}, "sites": [["Ca", "2e", 0.1675, 0.25, 0.2549], ["Cu", "2e", 0.0651, 0.25, 0.5672], ["Sb", "2e", 0.6629, 0.25, 0.1514], ["Te", "2e", 0.1024, 0.25, 0.8707], ["Te", "2e", 0.5799, 0.25, 0.8247], ["Te", "2e", 0.7686, 0.25, 0.4845]], "relaxed_in": "r²SCAN+rVV10", "starting_structure": "a calculated one from the Alexandria database"}, "values": {"gap_slope_with_pressure_meV_per_GPa": 77.7, "gap_slope_with_log_volume_eV": -3.05, "least_direct_gap_slope_with_log_volume_eV": -3.29, "hydrostatic_bulk_modulus_GPa": 39.3}, "ground_state": {"method": "r²SCAN+rVV10", "program": "dft", "energy_above_hull_meV_per_atom": 82, "band_gap_eV": 0.76, "band_gap_with_spin_orbit_eV": 0.55, "magnetic_order": "none"}, "notes_on_the_results": {"notes": ["With 2% less and more volume (steps of 0.02 in ln V), and the shape and atoms relaxed, the pressure changes by +0.83 and −0.75 GPa, which is a bulk modulus of 39.3 GPa. Each 1% of volume changes a by 0.54%, b by 0.23% and c by 0.23%, and the angles too.", "The r²SCAN+rVV10 gap changes by +62 meV when squeezed and by −60 meV when stretched, so dE/d ln V is −3.05 eV and dE/dP is 77.7 meV per GPa.", "The least direct gap changes by +67 meV when squeezed and by −65 meV when stretched, so its dE/d ln V is −3.29 eV and its dE/dP is 83.6 meV per GPa."]}, "run_times": {"this_property": ["r²SCAN+rVV10 relaxation in a fixed cell, 9 runs (12 atoms, 120 k-points): from 26 s (5 steps) to 54 s (7 steps) on 16 vCPUs (Intel Xeon), summing to 5.6 min.", "r²SCAN+rVV10 single point with band energies, 3 runs (12 atoms, 72 k-points, bands at 46 k-points): 11 to 16 s each on 16 vCPUs (Intel Xeon), summing to 42 s.", "Together these used 1.7 vCPU-hours."]}}